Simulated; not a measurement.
{"formula": "C23H28N2O5", "space_group": "C2", "property": "electric field gradients and quadrupole couplings", "method": {"name": "r²SCAN+rVV10", "program": "dft", "known_error": "In our tests on 74 crystals, 83 quadrupole couplings of various elements lay typically 10% from the measured ones, and within 25% four times in five, though small ones can be far off."}, "notes": ["The gradients are for atoms at rest. Vzz is the tensor's principal value of largest size. A coupling is the size of eQVzz/h, for the isotope's tabulated quadrupole moment Q (Stone, IAEA, INDC(NDS)-0833, 2021). A site's number counts its element's sites in the structure's order.", "Our tests had no ²H, and no ¹⁴N in a molecule. Where water or a CH₃, NH₃ or NH₄ group turns, a measured coupling is an average, and can be far smaller.", "The remaining notes are on the crystal's structure and ground state.", "In a crystal of molecules, the gap in r²SCAN+rVV10 was typically 35 to 45% narrower than by G₀W₀ in our tests."], "caution": "Some of these results are doubtful; see the notes after them.", "values": {"sites": {"C1": {"Vzz_1e21_V_per_m2": 2.43, "asymmetry": 0.28}, "C2": {"Vzz_1e21_V_per_m2": -1.12, "asymmetry": 0.85}, "C3": {"Vzz_1e21_V_per_m2": 2.7, "asymmetry": 0.23}, "C4": {"Vzz_1e21_V_per_m2": 2.93, "asymmetry": 0.26}, "C5": {"Vzz_1e21_V_per_m2": 2.48, "asymmetry": 0.73}, "C6": {"Vzz_1e21_V_per_m2": 2.9, "asymmetry": 0.21}, "C7": {"Vzz_1e21_V_per_m2": 3.52, "asymmetry": 0.98}, "C8": {"Vzz_1e21_V_per_m2": 2.68, "asymmetry": 0.24}, "C9": {"Vzz_1e21_V_per_m2": 2.85, "asymmetry": 0.16}, "C10": {"Vzz_1e21_V_per_m2": 3.03, "asymmetry": 0.11}, "C11": {"Vzz_1e21_V_per_m2": 4.98, "asymmetry": 0.13}, "C12": {"Vzz_1e21_V_per_m2": 0.64, "asymmetry": 0.61}, "H1": {"Vzz_1e21_V_per_m2": 2.86, "asymmetry": 0.07, "isotope": "2H", "quadrupole_coupling_size_MHz": 0.198, "highest_NQR_line_MHz": 0.152}, "H2": {"Vzz_1e21_V_per_m2": 2.76, "asymmetry": 0.04, "isotope": "2H", "quadrupole_coupling_size_MHz": 0.191, "highest_NQR_line_MHz": 0.145}, "H3": {"Vzz_1e21_V_per_m2": 3.31, "asymmetry": 0.22, "isotope": "2H", "quadrupole_coupling_size_MHz": 0.229, "highest_NQR_line_MHz": 0.184}, "H4": {"Vzz_1e21_V_per_m2": 2.73, "asymmetry": 0.02, "isotope": "2H", "quadrupole_coupling_size_MHz": 0.188, "highest_NQR_line_MHz": 0.142}, "H5": {"Vzz_1e21_V_per_m2": 2.88, "asymmetry": 0.06, "isotope": "2H", "quadrupole_coupling_size_MHz": 0.199, "highest_NQR_line_MHz": 0.153}, "H6": {"Vzz_1e21_V_per_m2": 2.55, "asymmetry": 0.03, "isotope": "2H", "quadrupole_coupling_size_MHz": 0.176, "highest_NQR_line_MHz": 0.133}, "H7": {"Vzz_1e21_V_per_m2": 2.88, "asymmetry": 0.07, "isotope": "2H", "quadrupole_coupling_size_MHz": 0.199, "highest_NQR_line_MHz": 0.153}, "H8": {"Vzz_1e21_V_per_m2": 2.95, "asymmetry": 0.06, "isotope": "2H", "quadrupole_coupling_size_MHz": 0.204, "highest_NQR_line_MHz": 0.156}, "H9": {"Vzz_1e21_V_per_m2": 2.69, "asymmetry": 0.09, "isotope": "2H", "quadrupole_coupling_size_MHz": 0.186, "highest_NQR_line_MHz": 0.144}, "H10": {"Vzz_1e21_V_per_m2": 2.81, "asymmetry": 0.03, "isotope": "2H", "quadrupole_coupling_size_MHz": 0.194, "highest_NQR_line_MHz": 0.147}, "H11": {"Vzz_1e21_V_per_m2": 2.87, "asymmetry": 0.05, "isotope": "2H", "quadrupole_coupling_size_MHz": 0.198, "highest_NQR_line_MHz": 0.151}, "H12": {"Vzz_1e21_V_per_m2": 2.81, "asymmetry": 0.04, "isotope": "2H", "quadrupole_coupling_size_MHz": 0.194, "highest_NQR_line_MHz": 0.147}, "H13": {"Vzz_1e21_V_per_m2": 2.8, "asymmetry": 0.02, "isotope": "2H", "quadrupole_coupling_size_MHz": 0.193, "highest_NQR_line_MHz": 0.146}, "H14": {"Vzz_1e21_V_per_m2": 2.76, "asymmetry": 0.09, "isotope": "2H", "quadrupole_coupling_size_MHz": 0.191, "highest_NQR_line_MHz": 0.147}, "O1": {"Vzz_1e21_V_per_m2": -12.7, "asymmetry": 0.82, "isotope": "17O", "quadrupole_coupling_size_MHz": 7.88, "highest_NQR_line_MHz": 2.15}, "O2": {"Vzz_1e21_V_per_m2": -15.0, "asymmetry": 0.03, "isotope": "17O", "quadrupole_coupling_size_MHz": 9.29, "highest_NQR_line_MHz": 2.79}, "O3": {"Vzz_1e21_V_per_m2": 15.1, "asymmetry": 0.4, "isotope": "17O", "quadrupole_coupling_size_MHz": 9.33, "highest_NQR_line_MHz": 2.72}, "N": {"Vzz_1e21_V_per_m2": -9.74, "asymmetry": 0.24, "Vzz_axis": "at 89° to the line to its nearest atom, an H", "isotope": "14N", "quadrupole_coupling_size_MHz": 4.81, "highest_NQR_line_MHz": 3.9}}}, "structure": {"cell": {"a": 19.354, "b": 4.746, "c": 13.66, "beta": 125.07}, "sites": [["C", "2a", 0, 0, 0], ["C", "4c", 0.0035, 0.8946, 0.2312], ["C", "4c", 0.039, 0.1976, 0.4052], ["C", "4c", 0.0559, 0.1166, 0.3226], ["C", "4c", 0.066, 0.0106, 0.8939], ["C", "4c", 0.0873, 0.4034, 0.4905], ["C", "4c", 0.1274, 0.2029, 0.8919], ["C", "4c", 0.1225, 0.2476, 0.3275], ["C", "4c", 0.1533, 0.5316, 0.4943], ["C", "4c", 0.1706, 0.4542, 0.4125], ["C", "4c", 0.2159, 0.2646, 0.8277], ["C", "4c", 0.252, 0.0885, 0.7758], ["H", "4c", 0.0121, 0.0942, 0.5974], ["H", "4c", 0.0267, 0.7606, 0.7387], ["H", "4c", 0.0331, 0.3665, 0.9558], ["H", "4c", 0.0431, 0.759, 0.218], ["H", "4c", 0.0738, 0.4636, 0.5544], ["H", "4c", 0.1019, 0.8261, 0.9468], ["H", "4c", 0.1368, 0.1857, 0.2644], ["H", "4c", 0.1912, 0.6915, 0.5607], ["H", "4c", 0.1826, 0.4513, 0.7739], ["H", "4c", 0.2025, 0.0217, 0.685], ["H", "4c", 0.2221, 0.5562, 0.4158], ["H", "4c", 0.2019, 0.713, 0.2276], ["H", "4c", 0.2155, 0.4049, 0.1679], ["H", "4c", 0.236, 0.8325, 0.0814], ["O", "2a", 0, 0.7374, 0], ["O", "4c", 0.1498, 0.4306, 0.9408], ["O", "4c", 0.1555, 0.0913, 0.8313], ["N", "4c", 0.0335, 0.1526, 0.9526]], "relaxed_in": "r²SCAN+rVV10", "starting_structure": "a measured one from the Crystallography Open Database"}, "ground_state": {"method": "r²SCAN+rVV10", "program": "dft", "energy_above_hull_meV_per_atom": 148, "magnetic_order": "none"}, "notes_on_the_results": {"notes": ["By Löwdin's projections, N's p orbital along the axis of Vzz holds 1.68 electrons, and the two across it 1.23 each on average. These counts move charge from anions to cations, so they compare only between sites with like neighbours, and to about 0.03 electron. In our tests such counts followed large changes of a gradient, but not always those of about 10%.", "Where the asymmetry is near 1, Vzz's sign and axis say little.", "The remaining notes are on the crystal's structure and ground state.", "Its volume ends 9% smaller than in the measured structure from which it began. The calculation leaves out thermal and zero-point expansion."]}, "run_times": {"this_property": ["r²SCAN+rVV10 single point with electric field gradients (58 atoms, 81 k-points): 26 s on 16 vCPUs (AMD EPYC).", "r²SCAN+rVV10 single point (58 atoms, 81 k-points): 38 s on 16 vCPUs (AMD EPYC).", "Together these used 17 vCPU-minutes."]}}